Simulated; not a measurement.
{"formula": "LaAg3Al2", "space_group": "P6/mmm", "property": "surface energy and work function", "of": {"face": "(1 0 -1 0)", "terminations": ["Al, with 2 Ag at 0.83 Å beneath it as cut", "LaAg, with Al at 1.66 Å beneath it as cut"]}, "method": {"name": "r²SCAN on a slab", "program": "dft", "known_error": "In our r²SCAN tests, work functions were 0.2 eV too low on average and up to 0.7 (37 faces of 16 crystals), and five elements' mean surface energies within 21% of measurement; compounds' are untested."}, "notes": ["The surface stress is rough: in our test on one face of a metal, it went from 0.8 to 1.9 N/m with the mesh and the thickness.", "The cut breaks 16.4 La–Ag (3.57 Å), 12.3 La–Al (3.32 Å), 8.2 Ag–Ag (2.88 Å) and 8.2 Ag–Al (2.69 Å) bonds per nm², for the two new faces together.", "The slab's two sides differ, so its energy and stress are their means, and any pair of numbers is in the order of the terminations.", "The slab is bare and stoichiometric. A learned potential (PET-OMat) chose its cut and starting positions, from which r²SCAN relaxed it, with its middle held. A reconstruction may have been missed, and no other thickness was tried.", "The remaining notes are on the crystal's structure and ground state.", "A real form can lie above another if it is made at high pressure or temperature. DFT can also misrank two forms, as r²SCAN puts rutile above anatase, and hcp Co above bcc."], "values": {"mean_surface_energy_J_per_m2": 1.19, "work_function_eV": [4.31, 2.95], "mean_tensile_surface_stress_averaged_over_directions_N_per_m": 0.8, "outer_atoms_move_out_from_slab_middle_A": [{"Al": -0.24}, {"La": -0.09, "Ag": -0.06}]}, "structure": {"cell": {"a": 5.754, "c": 4.239}, "sites": [["La", "1a", 0, 0, 0], ["Ag", "3g", 0.5, 0, 0.5], ["Al", "2c", "1/3", "2/3", 0]], "relaxed_in": "r²SCAN", "starting_structure": "a calculated one from the Materials Project", "slab": {"atoms": 18, "thickness_A": 14.9, "surface_cell": {"a": 4.24, "b": 5.75, "gamma": 90.0}}}, "ground_state": {"method": "r²SCAN", "program": "dft", "energy_above_hull_meV_per_atom": 85, "magnetic_order": "none"}, "notes_on_the_results": {"notes": ["Another cut of this face gives 1.18 J/m², as the mean of its two sides.", "Another cut of this face gives 1.23 J/m².", "The remaining notes are on the crystal's structure and ground state.", "The crystal lies 85 meV per atom above another structure of this formula, one from the Materials Project in space group Cmmm."]}, "run_times": {"this_property": ["The learned potential PET-OMat, first guess at the structure, which DFT may not use (6 atoms): 10 s on 4 vCPUs (AMD EPYC).", "The learned potential PET-OMat, screening and relaxations of candidate slabs, 3 runs (at most 112 atoms): from 31 s (1 face) to 4.1 min (12 faces) on 16 vCPUs, summing to 5.4 min.", "r²SCAN relaxation in a fixed cell, 7 runs (cell with vacuum): from 20 s (24 atoms, 49 k-points, 6 steps) to 2.8 min (60 atoms, 18 k-points, 5 steps) on 16 vCPUs (AMD EPYC), summing to 8.9 min.", "r²SCAN single point, 10 runs: from 17 s (24 atoms, 100 k-points, cell with vacuum) to 2.2 min (60 atoms, 32 k-points, cell with vacuum) on 16 vCPUs (AMD EPYC), summing to 9.3 min.", "r²SCAN single point, 3 runs (6 atoms): from 17 s (1,600 k-points) to 47 s (1,792 k-points) on 4 vCPUs (AMD EPYC), summing to 1.8 min.", "Together these used 6.4 vCPU-hours.", "These runs were for 7 cuts of its faces together."]}}